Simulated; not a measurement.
{"material": "amorphous Al₂O₃", "defect": "interstitial C", "method": "These results are calculated by density functional theory, in the hybrid HSE06 unless a key names another functional. The film is modelled by 6 periodic cells, with no surface, which were chosen from 8 for a low energy and a wide gap. First the learned potential PET-MAD-S 1.6 quenched them from the melt at about 60 K/ps, with springs to keep hot anions from pairing. r²SCAN then aged each by keeping whichever of over 100 local disturbances lowered it, and r²SCAN+rVV10 relaxed it to zero stress. Plain r²SCAN then relaxed its atoms once more. Each site is a random hollow of a cell. The film only relaxes about the defect, and isn't melted or annealed with it, so an impurity that was there during growth may be bonded otherwise. The search can move the defect by a bond or more, and to another place at each charge. Our plane-wave PAW DFT code relaxed each charge at fixed volume and spin, first in r²SCAN (500 eV) from distorted starts and from the neighbouring charges' structures, and then in HSE06 (450 eV) from the best of those, at the k-point (¼, ¼, ¼), with Γ too for the band edges. Spin–orbit coupling and zero-point motion are left out. Charged cells have Kumagai and Oba's correction, and vertical levels that of Gake et al., both in our own code, with the film's dielectric constants from perturbation theory in r²SCAN, at Γ in one to three of its cells.", "known_error": "In our tests, mostly on vacancies, H and main-group guests in oxides and nitrides, a site's thermodynamic level in HSE06 moved by 0.05 eV in VASP at the same structures (root mean square), by 0.2 in a cell four times as large, and by 0.2 with 60% more starts, which moved a mean of six sites by 0.1. Most hardly moved, and a few by 1 eV or more. Those starts moved HSE06's vertical levels by 0.4 eV, and formation energies in both HSE06 and r²SCAN by 0.2, apart from two sites in Si₃N₄. Where we compared them, HSE06's gaps of such cells lay from about 1.5 eV under measured ones (SiO₂ and AlN) to about 1 over (Nb₂O₅), so whether a level near an edge is in a real film's gap isn't settled.", "check_against_measurements": "In HSE06, eleven vertical levels in amorphous oxides were 0.9 eV from measured absorption, photoemission and detrapping energies (root mean square), which misses our bar of 0.6, though an absorption also has the attraction that these leave out. The error in a change was 1.2 eV, against 2.1 for predicting none. HSE06's thermodynamic levels in two silicate glasses failed against redox potentials in melts: under 80% of pairs were in order, and changes were worse than predicting none. A melt compensates each charge and these cells don't, and the errors follow the defect's charge, by about 1 eV for each unit.", "definitions": "A level is the Fermi level at which two relaxed charges are equal in energy, whatever barrier lies between them. A vertical level keeps the atoms of its first charge, and has no attraction between electron and hole. Each method's edges are its own highest filled and lowest empty levels of the same cell with nothing added. They can be tail states, and they and the film's own traps can lie on the miscoordinated atoms that a fast quench leaves. U is the level at which a charge gains an electron less that at which it loses one. It is given only at sites where every carrier is on or beside the defect, and the spin on the C changes in both steps with no bond between anions made or broken, so its mean needn't be the difference of the mean levels. A carrier counts as spread if under about half of it lies in a sphere of 15 atoms' volume. So small a cell can't hold a shallow, hydrogen-like state. A state with no unpaired electron is spin-restricted. Each method has its own state of each charge, which is the lowest that it found, except that one with a spread carrier has to be 0.7 eV lower to count, and one with a carrier trapped elsewhere 0.5 eV. Charges that weren't tried can be lower, as the film itself can trap further carriers. A bond is any contact within 0.45 Å of the covalent radii's sum that no third atom bridges at over 80°. Formation energies have the Fermi level at the method's own valence edge, and exchange atoms with graphite. They leave out what the glass itself gained, where undoing the defect shows a gain. If the C held all the change, its formal valence would be the charge. An atom's spin or share is that in its Voronoi cell.", "charges_tried": ["+3", "+2", "+1", "0", "−1", "−2", "−3"], "charges_left_out_as_too_large_for_the_cell": ["+4", "−4"], "site": "2 of 6", "place_angstrom": [5.02, 7.79, 2.34], "the_host_cells_atoms_by_number_of_bonds_in_r2scan": {"Al": {"4": 15, "5": 23, "6": 6}, "O": {"3": 53, "4": 13}}, "structure_before_relaxing_made_from_the_r2scan_host": {"lattice_angstrom": [[10.613, 0.201, -0.081], [0.205, 10.437, 0.081], [-0.082, 0.079, 10.507]], "positions_angstrom": {"Al1": [0.09, 1.56, 0.84], "Al2": [10.36, 4.73, 2.03], "Al3": [6.08, 9.12, 5.41], "Al4": [9.08, 7.19, 0.72], "Al5": [10.92, 10.19, 6.19], "Al6": [1.1, 4.56, 4.69], "Al7": [6.62, 8.23, 0.24], "Al8": [9.06, 8.56, 5.36], "Al9": [1.17, 6.33, 0.69], "Al10": [4.14, 3.89, 6.07], "Al11": [7.08, 5.2, 1.77], "Al12": [8.58, 2.74, 2.85], "Al13": [2.58, 0.48, 10.49], "Al14": [9.51, 4.34, 10.03], "Al15": [2.22, 7.5, 3.26], "Al16": [2.23, 0.08, 2.8], "Al17": [2.49, 2.92, 2.47], "Al18": [5.13, 1.25, 6.06], "Al19": [7.21, 7.86, 8.08], "Al20": [0.53, 5.56, 7.91], "Al21": [8.42, 10.6, 7.16], "Al22": [1.73, 3.21, 9.79], "Al23": [7.7, 0.56, 4.2], "Al24": [4.94, 3.39, 0.65], "Al25": [4.23, 6.46, 1.15], "Al26": [4.42, 6.78, 4.52], "Al27": [8.57, 10.39, 1.24], "Al28": [3.4, 0.84, 7.99], "Al29": [3.11, 9.39, 5.75], "Al30": [7.22, 7.48, 3.51], "Al31": [3.38, 5.25, 9.05], "Al32": [4.31, 8.61, 8.99], "Al33": [5.32, 0.55, 1.58], "Al34": [9.28, 2.84, 5.79], "Al35": [1.35, 7.0, 5.89], "Al36": [0.6, 8.96, 0.97], "Al37": [8.89, 1.88, 8.99], "Al38": [0.77, 8.59, 8.83], "Al39": [8.07, 4.79, 7.88], "Al40": [5.87, 0.5, 9.29], "Al41": [1.98, 2.05, 5.36], "Al42": [5.67, 2.74, 3.42], "Al43": [5.21, 6.2, 7.2], "Al44": [8.29, 5.3, 4.63], "O45": [8.32, 8.74, 7.01], "O46": [2.55, 9.13, 3.89], "O47": [5.61, 7.96, 4.1], "O48": [4.9, 7.86, 0.37], "O49": [7.68, 9.16, 4.2], "O50": [2.32, 1.61, 3.64], "O51": [1.3, 4.11, 2.92], "O52": [4.42, 4.56, 7.69], "O53": [2.65, 3.84, 5.13], "O54": [8.09, 3.51, 9.12], "O55": [4.93, 5.49, 5.53], "O56": [3.56, 0.18, 1.6], "O57": [6.92, 5.65, 3.52], "O58": [7.93, 7.68, 9.81], "O59": [6.89, 6.04, 7.9], "O60": [4.64, 10.19, 5.4], "O61": [0.76, 0.08, 1.77], "O62": [8.58, 7.0, 4.72], "O63": [9.1, 1.82, 7.19], "O64": [3.36, 1.94, 6.51], "O65": [9.35, 4.43, 3.54], "O66": [6.83, 9.94, 0.89], "O67": [7.57, 0.63, 8.7], "O68": [8.4, 4.39, 6.17], "O69": [5.33, 2.82, 5.15], "O70": [6.1, 9.01, 8.99], "O71": [10.71, 7.76, 10.08], "O72": [4.14, 6.87, 8.51], "O73": [3.13, 7.54, 5.64], "O74": [3.75, 6.57, 2.88], "O75": [10.49, 2.8, 9.6], "O76": [10.85, 8.54, 5.49], "O77": [1.85, 2.16, 0.93], "O78": [9.48, 8.92, 1.32], "O79": [8.15, 2.31, 4.53], "O80": [1.4, 6.33, 4.22], "O81": [1.78, 4.55, 8.55], "O82": [2.77, 6.14, 10.64], "O83": [0.5, 5.4, 6.19], "O84": [0.35, 2.83, 5.37], "O85": [1.73, 7.82, 1.67], "O86": [5.88, 7.9, 6.69], "O87": [1.59, 0.27, 5.76], "O88": [7.36, 7.29, 1.71], "O89": [10.36, 6.49, 1.81], "O90": [0.6, 4.6, 0.35], "O91": [8.48, 0.91, 2.59], "O92": [5.16, 1.19, 7.84], "O93": [9.6, 5.42, 8.55], "O94": [9.32, 0.88, 0.03], "O95": [9.36, 10.47, 5.44], "O96": [4.26, 3.12, 2.33], "O97": [1.21, 7.22, 7.77], "O98": [6.96, 3.41, 2.33], "O99": [9.81, 3.02, 1.61], "O100": [6.74, 0.37, 5.86], "O101": [2.28, 1.61, 9.1], "O102": [5.49, 5.13, 0.93], "O103": [5.94, 1.0, 3.18], "O104": [5.6, 1.76, 0.26], "O105": [8.56, 5.19, 0.74], "O106": [3.3, 9.5, 7.62], "O107": [3.5, 3.78, 10.14], "O108": [4.25, 10.33, 9.73], "O109": [1.6, 9.6, 10.1], "O110": [10.49, 9.99, 7.86], "C111": [5.02, 7.79, 2.34]}}, "gap_in_hse06_ev": 5.55, "gap_in_r2scan_ev": 4.45, "levels": [{"charges": "+3/+2", "above_valence_edge_in_hse06_ev": -0.25, "below_conduction_edge_in_hse06_ev": 5.8, "above_valence_edge_in_r2scan_ev": -1.01, "notes_on_hse06": ["Here it lies below the valence edge, so charge +3 is at best metastable."]}, {"charges": "+2/+1", "above_valence_edge_in_hse06_ev": 3.12, "below_conduction_edge_in_hse06_ev": 2.43, "above_valence_edge_in_r2scan_ev": 2.17}, {"charges": "+1/0", "above_valence_edge_in_hse06_ev": 3.71, "below_conduction_edge_in_hse06_ev": 1.84, "above_valence_edge_in_r2scan_ev": 2.74}, {"charges": "0/−1", "above_valence_edge_in_hse06_ev": 3.91, "below_conduction_edge_in_hse06_ev": 1.64, "above_valence_edge_in_r2scan_ev": 3.01}, {"charges": "−1/−2", "above_valence_edge_in_hse06_ev": 4.11, "below_conduction_edge_in_hse06_ev": 1.44, "above_valence_edge_in_r2scan_ev": 3.32}, {"charges": "−2/−3", "above_valence_edge_in_hse06_ev": 5.47, "below_conduction_edge_in_hse06_ev": 0.08, "above_valence_edge_in_r2scan_ev": 4.4}], "vertical_levels": [{"from_charge": "+3", "to_charge": "+2", "above_valence_edge_in_hse06_ev": 2.3, "below_conduction_edge_in_hse06_ev": 3.25}, {"from_charge": "+2", "to_charge": "+1", "above_valence_edge_in_hse06_ev": 4.86, "below_conduction_edge_in_hse06_ev": 0.69}, {"from_charge": "+1", "to_charge": "+2", "above_valence_edge_in_hse06_ev": 1.54, "below_conduction_edge_in_hse06_ev": 4.01}, {"from_charge": "0", "to_charge": "+1", "above_valence_edge_in_hse06_ev": 1.71, "below_conduction_edge_in_hse06_ev": 3.84}, {"from_charge": "0", "to_charge": "−1", "above_valence_edge_in_hse06_ev": 6.25, "below_conduction_edge_in_hse06_ev": -0.7, "notes_on_hse06": ["Here it lies within the conduction band."]}, {"from_charge": "−1", "to_charge": "0", "above_valence_edge_in_hse06_ev": 1.86, "below_conduction_edge_in_hse06_ev": 3.69}, {"from_charge": "−1", "to_charge": "−2", "above_valence_edge_in_hse06_ev": 5.65, "below_conduction_edge_in_hse06_ev": -0.09, "notes_on_hse06": ["Here it lies within the conduction band."]}, {"from_charge": "−2", "to_charge": "−1", "above_valence_edge_in_hse06_ev": 2.57, "below_conduction_edge_in_hse06_ev": 2.98}, {"from_charge": "−3", "to_charge": "−2", "above_valence_edge_in_hse06_ev": 2.6, "below_conduction_edge_in_hse06_ev": 2.95}], "u_by_charge_in_hse06_ev": {"+2": 3.37, "+1": 0.59, "0": 0.2, "−1": 0.2, "−2": 1.36}, "states_in_hse06": [{"charge": "+3", "unpaired_electrons": 1, "carriers": "on or beside the defect", "formation_energy_in_r2scan_ev": 1.73, "correction_included_in_hse06_ev": 1.98, "bonds_of_the_added_C": "O at 1.22, O at 1.26 Å", "atoms_with_most_spin": [{"atom": "C111", "spin": 0.67}, {"atom": "O47", "spin": 0.1, "from_the_added_atom_angstrom": 1.2, "bonds": "C at 1.22, Al at 2.02, Al at 2.07 Å"}], "other_minima": [{"uncorrected_energy_over_this_in_hse06_ev": -0.47, "unpaired_electrons": 1, "carriers": "some trapped elsewhere in the film"}], "unpaired_electrons_tried_in_either_method": [1], "starts": {"HSE06": 2, "r²SCAN": 30}, "largest_force_ev_per_angstrom": 0.01, "relaxed_positions_of_atoms_that_moved_over_0.15_angstrom": {"Al1": [0.17, 1.84, 0.81], "Al2": [10.32, 4.79, 2.22], "Al5": [11.04, 10.06, 4.99], "Al6": [0.83, 4.23, 4.76], "Al8": [8.9, 8.53, 5.56], "Al9": [1.41, 6.38, 0.52], "Al10": [4.08, 3.98, 5.87], "Al12": [8.53, 2.47, 2.8], "Al13": [2.57, 0.18, 10.53], "Al14": [9.56, 4.56, 10.07], "Al15": [0.7, 7.63, 3.32], "Al16": [2.05, 0.17, 2.66], "Al17": [2.48, 3.07, 2.61], "Al21": [8.94, 10.44, 7.58], "Al22": [1.9, 3.14, 9.79], "Al25": [4.48, 6.3, 0.78], "Al26": [3.52, 6.81, 4.54], "Al27": [8.56, 10.48, 1.08], "Al28": [3.53, 0.95, 8.2], "Al29": [3.16, 9.56, 6.2], "Al30": [8.04, 7.34, 3.34], "Al31": [3.45, 5.19, 8.86], "Al34": [9.23, 2.68, 5.89], "Al36": [0.7, 8.91, 0.76], "Al37": [8.78, 2.05, 9.1], "Al43": [5.17, 6.29, 7.01], "Al44": [8.34, 5.23, 4.81], "O45": [8.35, 8.78, 7.17], "O46": [1.15, 9.45, 3.51], "O47": [4.93, 8.15, 3.99], "O49": [7.55, 8.95, 4.23], "O50": [2.17, 1.6, 3.61], "O51": [1.33, 4.31, 3.02], "O52": [4.42, 4.61, 7.47], "O53": [2.55, 3.68, 5.1], "O54": [8.08, 3.68, 9.27], "O55": [4.55, 5.69, 5.32], "O56": [3.52, 0.02, 1.7], "O57": [7.22, 5.7, 3.47], "O61": [1.04, 0.19, 1.13], "O62": [8.55, 6.9, 5.1], "O63": [9.1, 1.8, 7.36], "O64": [3.33, 1.82, 6.61], "O65": [9.7, 4.63, 3.91], "O67": [7.69, 0.58, 8.9], "O68": [8.36, 4.24, 6.27], "O73": [2.89, 7.9, 5.8], "O74": [4.26, 6.68, 2.59], "O75": [10.58, 3.08, 9.69], "O76": [10.69, 8.3, 5.13], "O77": [1.86, 2.56, 1.04], "O78": [9.57, 9.09, 1.01], "O80": [1.82, 6.55, 4.17], "O82": [2.91, 6.04, 10.54], "O84": [0.31, 2.62, 5.5], "O85": [1.52, 7.65, 1.75], "O86": [5.88, 7.91, 6.53], "O88": [7.39, 7.44, 1.66], "O89": [9.77, 7.08, 2.61], "O90": [0.42, 4.98, 0.68], "O91": [8.47, 0.7, 2.62], "O94": [9.26, 1.28, 0.18], "O99": [9.91, 3.04, 1.92], "O100": [6.65, 0.35, 5.72], "O101": [2.25, 1.46, 9.29], "O102": [5.67, 5.01, 0.81], "O105": [8.72, 5.29, 0.98], "O106": [3.42, 9.62, 7.88], "O107": [3.67, 3.72, 9.92], "O108": [4.4, 10.38, 9.91], "O109": [1.97, 9.09, 10.01], "O110": [10.5, 9.95, 8.13], "C111": [5.02, 7.65, 2.88]}}, {"charge": "+2", "unpaired_electrons": 0, "carriers": "on or beside the defect", "lowest_of_the_charges_tried_at_fermi_levels": "below 3.12 eV", "formation_energy_in_r2scan_ev": 0.72, "correction_included_in_hse06_ev": 0.95, "bonds_of_the_added_C": "O at 1.27, O at 1.31, Al at 2.02 Å", "other_minima": [{"uncorrected_energy_over_this_in_hse06_ev": 0.47, "unpaired_electrons": 0}], "unpaired_electrons_tried_in_either_method": [0, 2], "starts": {"HSE06": 2, "r²SCAN": 46}, "largest_force_ev_per_angstrom": 0.019, "relaxed_positions_of_atoms_that_moved_over_0.15_angstrom": {"Al1": [0.16, 1.81, 0.81], "Al2": [10.36, 4.86, 2.14], "Al3": [5.89, 9.28, 5.43], "Al5": [10.97, 10.03, 4.95], "Al6": [0.82, 4.29, 4.72], "Al8": [8.77, 8.53, 5.42], "Al9": [1.4, 6.34, 0.64], "Al10": [4.04, 4.08, 5.89], "Al11": [7.19, 4.96, 1.73], "Al12": [8.56, 2.45, 2.78], "Al13": [2.58, 0.22, 10.55], "Al14": [9.57, 4.51, 10.01], "Al15": [0.77, 7.59, 3.22], "Al16": [2.08, 0.15, 2.69], "Al17": [2.48, 3.04, 2.59], "Al21": [8.92, 10.44, 7.49], "Al23": [7.54, 0.51, 4.23], "Al25": [4.48, 6.34, 0.96], "Al26": [3.44, 6.93, 4.55], "Al28": [3.5, 0.97, 8.22], "Al29": [3.06, 9.63, 6.23], "Al30": [7.28, 7.36, 3.38], "Al32": [4.33, 8.62, 9.14], "Al34": [9.19, 2.73, 5.85], "Al35": [1.19, 7.04, 5.89], "Al36": [0.78, 8.91, 0.77], "Al37": [8.81, 2.0, 9.06], "Al43": [5.13, 6.34, 7.06], "O46": [1.18, 9.43, 3.52], "O47": [4.75, 8.23, 4.13], "O49": [7.34, 9.05, 4.24], "O51": [1.37, 4.31, 2.98], "O52": [4.43, 4.65, 7.51], "O53": [2.51, 3.72, 5.14], "O55": [4.45, 5.79, 5.39], "O56": [3.54, 0.06, 1.72], "O57": [7.1, 5.52, 3.4], "O60": [4.44, 10.31, 5.44], "O61": [1.06, 0.19, 1.16], "O62": [8.3, 6.96, 4.87], "O64": [3.26, 1.84, 6.64], "O65": [9.71, 4.68, 3.86], "O67": [7.67, 0.58, 8.82], "O69": [5.2, 2.9, 5.11], "O73": [2.72, 7.99, 5.8], "O74": [4.36, 6.69, 2.76], "O75": [10.55, 3.0, 9.65], "O76": [10.55, 8.26, 5.02], "O77": [1.85, 2.52, 1.03], "O78": [9.68, 9.05, 1.15], "O80": [1.78, 6.52, 4.19], "O82": [2.94, 6.03, 10.64], "O84": [0.27, 2.67, 5.45], "O87": [1.43, 0.18, 5.78], "O88": [7.56, 7.43, 1.65], "O89": [10.24, 6.75, 2.22], "O90": [0.51, 4.84, 0.52], "O91": [8.48, 0.68, 2.66], "O94": [9.25, 1.22, 0.18], "O95": [9.3, 10.35, 5.35], "O97": [1.04, 7.17, 7.67], "O98": [7.03, 3.26, 2.31], "O99": [9.94, 3.03, 1.91], "O100": [6.57, 0.41, 5.76], "O101": [2.25, 1.49, 9.31], "O102": [5.66, 5.01, 0.81], "O105": [8.73, 5.21, 0.89], "O106": [3.43, 9.65, 7.89], "O107": [3.65, 3.72, 9.94], "O108": [4.41, 10.37, 9.94], "O109": [1.97, 9.15, 9.97], "O110": [10.45, 9.95, 8.14], "C111": [5.27, 7.49, 3.24]}}, {"charge": "+1", "unpaired_electrons": 1, "carriers": "on or beside the defect", "lowest_of_the_charges_tried_at_fermi_levels": "above 3.12 eV and below 3.71 eV", "formation_energy_in_r2scan_ev": 2.89, "correction_included_in_hse06_ev": 0.22, "bonds_of_the_added_C": "O at 1.37, O at 1.38, Al at 1.90 Å", "atoms_with_most_spin": [{"atom": "C111", "spin": 0.7}], "other_minima": [{"uncorrected_energy_over_this_in_hse06_ev": 0.24, "unpaired_electrons": 1}], "unpaired_electrons_tried_in_either_method": [1], "starts": {"HSE06": 2, "r²SCAN": 36}, "largest_force_ev_per_angstrom": 0.025, "relaxed_positions_of_atoms_that_moved_over_0.15_angstrom": {"Al3": [6.22, 9.17, 6.1], "Al7": [6.76, 8.26, 0.47], "Al13": [2.72, 0.29, 10.4], "Al15": [2.09, 7.54, 3.38], "Al19": [7.37, 7.8, 8.21], "Al25": [4.49, 6.51, 0.69], "Al26": [4.41, 6.93, 4.86], "Al32": [4.4, 8.57, 8.71], "Al40": [5.83, 0.83, 9.27], "Al43": [5.26, 6.01, 7.11], "O45": [8.14, 8.71, 6.89], "O47": [5.31, 7.81, 3.38], "O48": [5.24, 7.83, -0.18], "O49": [7.45, 9.13, 4.3], "O52": [4.5, 4.41, 7.7], "O55": [4.71, 5.37, 5.52], "O58": [7.96, 7.88, 9.86], "O60": [4.72, 10.08, 5.56], "O70": [5.99, 8.91, 7.98], "O72": [4.13, 6.8, 8.27], "O73": [2.95, 7.63, 5.71], "O74": [3.57, 6.51, 3.28], "O80": [1.23, 6.35, 4.27], "O82": [2.85, 6.23, 10.49], "O86": [5.76, 7.48, 5.89], "O92": [5.11, 1.39, 7.81], "O102": [5.65, 5.09, 0.69], "O108": [4.46, 10.27, 9.64], "O110": [10.35, 9.91, 7.85], "C111": [4.53, 7.12, 2.49]}}, {"charge": "0", "unpaired_electrons": 0, "carriers": "on or beside the defect", "lowest_of_the_charges_tried_at_fermi_levels": "above 3.71 eV and below 3.91 eV", "formation_energy_in_r2scan_ev": 5.63, "bonds_of_the_added_C": "O at 1.30, Al at 1.95, Al at 2.02 Å", "other_minima": [{"uncorrected_energy_over_this_in_hse06_ev": 0.37, "unpaired_electrons": 2}], "unpaired_electrons_tried_in_either_method": [0, 2], "starts": {"HSE06": 3, "r²SCAN": 42}, "largest_force_ev_per_angstrom": 0.033, "relaxed_positions_of_atoms_that_moved_over_0.15_angstrom": {"Al3": [6.21, 9.18, 6.25], "Al7": [6.6, 8.27, 0.71], "Al13": [2.69, 0.3, 10.43], "Al19": [7.35, 7.77, 8.31], "Al26": [4.56, 7.03, 4.65], "Al30": [7.2, 7.4, 3.65], "Al32": [4.36, 8.53, 8.86], "Al33": [5.29, 0.38, 1.69], "Al40": [5.89, 0.73, 9.43], "Al43": [5.22, 6.1, 7.05], "O45": [8.13, 8.7, 6.97], "O47": [5.59, 8.98, 2.32], "O48": [5.05, 7.73, 0.1], "O55": [4.67, 5.46, 5.43], "O58": [7.8, 7.83, 9.99], "O60": [4.75, 10.12, 5.67], "O66": [6.9, 10.07, 0.64], "O70": [5.96, 8.86, 8.1], "O72": [4.13, 6.81, 8.32], "O74": [3.88, 6.7, 2.84], "O77": [1.81, 2.31, 0.99], "O86": [5.81, 7.5, 5.9], "O88": [7.51, 7.2, 1.85], "O92": [5.14, 1.31, 7.93], "O100": [6.79, 0.45, 6.01], "O108": [4.42, 10.2, 9.73], "O110": [10.38, 9.88, 7.85], "C111": [5.39, 8.26, 3.38]}}, {"charge": "−1", "unpaired_electrons": 1, "carriers": "on or beside the defect", "lowest_of_the_charges_tried_at_fermi_levels": "above 3.91 eV and below 4.11 eV", "formation_energy_in_r2scan_ev": 8.64, "correction_included_in_hse06_ev": 0.11, "bonds_of_the_added_C": "O at 1.34, Al at 1.95, Al at 1.96, Al at 2.01 Å", "atoms_with_most_spin": [{"atom": "C111", "spin": 0.45}, {"atom": "O47", "spin": 0.29, "from_the_added_atom_angstrom": 1.3, "bonds": "C at 1.34, Al at 1.87 Å"}], "unpaired_electrons_tried_in_either_method": [1, 3], "starts": {"HSE06": 1, "r²SCAN": 34}, "largest_force_ev_per_angstrom": 0.036, "relaxed_positions_of_atoms_that_moved_over_0.15_angstrom": {"Al3": [6.01, 9.18, 5.56], "Al30": [7.4, 7.59, 3.46], "Al33": [5.29, 0.18, 1.79], "O47": [5.27, 8.98, 2.75], "O49": [8.16, 9.2, 3.86], "O60": [4.57, 10.23, 5.52], "C111": [5.57, 8.31, 3.88]}}, {"charge": "−2", "unpaired_electrons": 0, "carriers": "on or beside the defect", "lowest_of_the_charges_tried_at_fermi_levels": "above 4.11 eV and below 5.47 eV", "formation_energy_in_r2scan_ev": 11.96, "correction_included_in_hse06_ev": 0.65, "bonds_of_the_added_C": "O at 1.45, Al at 1.87, Al at 1.88, Al at 1.90 Å", "other_minima": [{"uncorrected_energy_over_this_in_hse06_ev": 1.1, "unpaired_electrons": 2}], "unpaired_electrons_tried_in_either_method": [0, 2], "starts": {"HSE06": 2, "r²SCAN": 35}, "largest_force_ev_per_angstrom": 0.016, "relaxed_positions_of_atoms_that_moved_over_0.15_angstrom": {"Al3": [5.88, 9.13, 5.56], "Al12": [8.5, 2.59, 2.74], "Al30": [7.39, 7.49, 3.54], "Al33": [5.24, -0.11, 1.99], "Al44": [8.49, 5.32, 4.69], "O47": [5.25, 8.79, 2.75], "O49": [8.22, 9.12, 3.87], "O51": [1.44, 4.16, 2.83], "O57": [7.25, 5.58, 3.48], "O60": [4.51, 10.26, 5.52], "O62": [8.55, 6.99, 4.99], "O65": [9.79, 4.66, 3.77], "O78": [9.48, 8.94, 1.15], "O99": [9.87, 3.02, 1.77], "O104": [5.69, 1.86, 0.08], "C111": [5.66, 8.14, 3.98]}}, {"charge": "−3", "unpaired_electrons": 1, "carriers": "on or beside the defect", "lowest_of_the_charges_tried_at_fermi_levels": "above 5.47 eV", "formation_energy_in_r2scan_ev": 16.36, "correction_included_in_hse06_ev": 1.6, "bonds_of_the_added_C": "Al at 1.92, Al at 1.95, Al at 2.01, Al at 2.31 Å", "atoms_with_most_spin": [{"atom": "C111", "spin": 0.71}], "unpaired_electrons_tried_in_either_method": [1], "starts": {"HSE06": 1, "r²SCAN": 29}, "largest_force_ev_per_angstrom": 0.042, "relaxed_positions_of_atoms_that_moved_over_0.15_angstrom": {"Al3": [6.1, 9.04, 5.9], "Al23": [7.65, 0.44, 4.11], "Al25": [4.46, 6.71, 1.2], "Al26": [4.42, 6.74, 4.68], "Al30": [6.79, 7.71, 3.18], "Al31": [3.35, 5.24, 9.21], "Al32": [4.46, 8.46, 8.73], "Al33": [5.22, -0.22, 1.88], "Al42": [5.63, 2.59, 3.37], "Al43": [5.11, 6.06, 7.37], "O45": [7.91, 8.77, 6.81], "O47": [5.8, 7.8, 4.71], "O48": [5.24, 7.35, -0.36], "O49": [7.87, 9.02, 3.94], "O52": [4.45, 4.4, 7.84], "O55": [4.87, 5.43, 5.69], "O57": [7.02, 5.86, 3.49], "O58": [8.07, 7.7, 9.72], "O60": [4.64, 10.09, 5.54], "O62": [8.89, 6.82, 5.27], "O63": [9.26, 1.78, 7.12], "O66": [6.91, 10.03, 0.77], "O67": [7.58, 0.78, 8.59], "O70": [6.28, 9.22, 9.02], "O72": [3.74, 6.73, 8.32], "O74": [3.73, 6.48, 3.09], "O82": [2.87, 6.22, 10.81], "O83": [0.68, 5.33, 6.25], "O86": [5.5, 7.93, 7.21], "O88": [7.57, 7.19, 1.53], "O99": [9.89, 2.93, 1.74], "O103": [5.91, 0.84, 3.2], "O104": [5.65, 1.88, 0.04], "O105": [8.64, 4.97, 0.78], "O106": [3.15, 9.47, 7.59], "O107": [3.43, 3.8, 10.29], "O108": [4.2, 10.16, 9.68], "O110": [10.32, 9.87, 7.85], "C111": [5.3, 8.31, 2.07]}}]}